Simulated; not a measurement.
{"formula": "MgFeRh4Ga2", "space_group": "P4/mmm", "property": "magnetic ground state among collinear orders", "method": {"name": "r²SCAN", "program": "dft", "known_error": "On metals of V to Ni other than oxides and halides in our tests, it told rightly whether a magnet has a net moment or is an antiferromagnet in 82 of 96, made strong magnets' net moments 14% too large on average, and gave moments to 13 of 22 that have no magnetic order. Its competing phases and elements may have used any of our builds. Put on one zero, their energies agreed within 0.13 meV per atom in nine of ten, but about one magnetic run in fifty ended in another state."}, "notes": ["The moments are spins alone, and a site's is that within a sphere whose radius is about 0.4 of its atom's shortest bond.", "Moments that are too large can reverse the polarisation's sign, as they do in iron.", "In our tests r²SCAN made most magnetic metals' net moments too large, a few by over half. A weak moment can be several times too large, and even a large one may not be real."], "caution": "Some of these results are doubtful; see the notes after them.", "structure": {"cell": {"a": 4.252, "c": 6.022}, "sites": [["Mg", "1a", 0, 0, 0], ["Fe", "1d", 0.5, 0.5, 0.5], ["Rh", "4i", 0, 0.5, 0.2568], ["Ga", "1b", 0, 0, 0.5], ["Ga", "1c", 0.5, 0.5, 0]], "relaxed_in": "r²SCAN", "starting_structure": "a calculated one from the Open Quantum Materials Database"}, "values": {"magnetic_order": "ferromagnetic", "kind_of_order_is_decided_in_this_method": true, "net_moment_μB_per_formula_unit": 4.47, "magnetisation_T": 0.48, "site_moments_μB": {"Fe": 3.4, "Rh": 0.33}, "spin_polarisation_at_fermi_level_percent": -6, "list_of_orders": [{"order": "parallel spins", "energy_meV_per_magnetic_atom": 0}, {"order": "spins opposed in none of the Fe–Fe pairs at 4.25 Å and 1/6 at 6.02 Å", "energy_meV_per_magnetic_atom": 40}, {"order": "spins opposed in none of the Fe–Fe pairs at 4.25 Å and 1/3 at 6.02 Å", "energy_meV_per_magnetic_atom": 67}, {"order": "spins opposed in all of the Fe–Fe pairs at 4.25 Å and none at 6.02 Å", "energy_meV_per_magnetic_atom": 131}]}, "ground_state": {"method": "r²SCAN", "program": "dft", "energy_above_hull_meV_per_atom": 0}, "notes_on_the_results": {"notes": ["By their coarse meshes of k-points, the list's energies can be several meV off.", "The polarisation is averaged over about 0.1 eV, and is negative since it favours the minority spin.", "This is the lowest state found from nine collinear starts. The list's distances and energies, per Fe, are from rougher runs with fewer k-points, on the structure relaxed from parallel spins. With the full k-points, and relaxed only where that promised a gain, the best other state of short period (spins opposed in none of the pairs at 4.25 Å and 1/3 at 6.02 Å) lies 86 meV per Fe higher. An order that turns over less often, as with two layers up and two down, or unevenly, as with one spin in four, lies closer to parallel spins, at +40 meV per Fe in the rougher runs, but isn't counted as the best other state. The list leaves out further states, from +160 up."]}}